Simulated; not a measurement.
{"formula": "AcH2At", "space_group": "P-3m1", "property": "one free layer's structure and bands, and the energy to peel it off the crystal", "method": {"name": "r²SCAN+rVV10, with HSE06 for the gap that is marked so", "program": "dft", "known_error": "In our tests its exfoliation energies lay within the wide scatter of measurements for three crystals and 35% under the one measurement for a fourth, the gaps of 11 monolayers were on average a fifth narrower than tunnelling spectra give on a substrate (which itself narrows them), and the ionisation energies of three dichalcogenides were within 0.15 eV of the usual values on a substrate, so that with the narrow gaps their affinities came out 0.4 to 0.6 eV too large, while wide-gap BN's ionisation energy was 1.5 eV too small. Those tests were all without HSE06."}, "notes": ["The layer's other figures leave out spin–orbit coupling.", "The layer was relaxed with about 14 Å of vacuum between its images, keeping its symmetry, and wasn't tested for distortions or unstable vibrations. Its cell is converged to about 0.3% by its stress, with any steps made between relaxations in fixed cells.", "The space group and the ground state are the bulk crystal's, as are the sizes of the errors in the later notes, though their warnings about the method hold for the layer too.", "The remaining notes are on the crystal's structure and ground state.", "Nearly all the compounds of At from which the hull is built are copies of like elements' compounds, so a missing competing phase is likelier than usual.", "Spin–orbit coupling, left out unless a result names it, is strong in At. In our r²SCAN tests it raised four astatides' formation energies by 0.2 eV per At atom, lowered KAtF₄'s by as much, and narrowed the astatides' gaps by up to 0.9 eV.", "The gap in r²SCAN+rVV10 is typically 20 to 30% too narrow, by our tests.", "With spin–orbit coupling a gap in r²SCAN+rVV10 is usually too narrow, so it needn't be nearer the real one than the gap without."], "caution": "Some of these results are doubtful; see the notes after them.", "values": {"exfoliation_energy_meV_per_Å2": 14.9, "exfoliation_energy_meV_per_atom": 30, "layer_band_gap_eV": 2.91, "layer_gap_is_direct": false, "layer_least_direct_gap_eV": 3.37, "layer_valence_top_at": "a point 0.1 of the way from Γ to M", "layer_conduction_bottom_at": "K", "layer_band_gap_hse06_eV": 3.35, "layer_band_gap_with_spin_orbit_eV": 2.22, "layer_ionisation_energy_eV": 6.22, "layer_electron_affinity_eV": 3.31, "layer_magnetic_order": "none", "layer_thickness_between_outermost_nuclei_Å": 8.38, "layer_strain_when_freed_percent": 0.0, "layer_spacing_in_the_crystal_Å": 11.89, "shortest_contact_between_layers_Å": 4.29}, "structure": {"free_layer": {"layer_group_in_its_standard_setting": "p-3m1", "cell": {"a": 4.293, "b": 4.293, "gamma": 120.0}, "columns": ["element", "x", "y", "height_Å"], "atoms": [["Ac", 0.3333, 0.6667, -1.784], ["Ac", 0.6667, 0.3333, 1.784], ["H", 0.0, 0.0, -1.579], ["H", 0.6667, 0.3333, -0.748], ["H", 0.3333, 0.6667, 0.748], ["H", 0.0, 0.0, 1.579], ["At", 0.6667, 0.3333, -4.192], ["At", 0.3333, 0.6667, 4.192]], "relaxed_in": "r²SCAN+rVV10"}, "bulk_crystal": {"cell": {"a": 4.293, "c": 11.888}, "sites": [["Ac", "2d", "1/3", "2/3", 0.1499], ["H", "2c", 0, 0, 0.1328], ["H", "2d", "1/3", "2/3", 0.9372], ["At", "2d", "1/3", "2/3", 0.6474]], "relaxed_in": "r²SCAN+rVV10", "starting_structure": "a guess, made by putting other elements into another crystal's structure, with its cell estimated from like compounds, by learned potentials and a fit to DFT's volumes"}}, "ground_state": {"method": "r²SCAN+rVV10", "program": "dft", "energy_above_hull_meV_per_atom": 0, "magnetic_order": "none"}, "notes_on_the_results": {"notes": ["Where the edges lie is less sure than the gap, since other valleys may come close.", "In HSE06, by the DFT code, at the same positions and without spin–orbit coupling, the layer's gap is 3.35 eV, indirect by 0.44 eV. The crystal's gap in HSE06 is 3.18 eV.", "In the DFT code's r²SCAN+rVV10, the layer's gap is 2.22 eV with spin–orbit coupling and 2.91 eV without.", "The shortest contact between the crystal's layers is At–At, which may be partly a chemical bond, unlike those in the van der Waals crystals of our tests."]}, "run_times": {"this_property": ["r²SCAN+rVV10 single point, 7 runs (8 atoms): from 24 s to 54 s (both of those: 108 k-points) on 4 vCPUs (Intel Xeon), summing to 3.9 min.", "r²SCAN+rVV10 relaxation in a fixed cell, 3 runs (8 atoms): from 53 s (108 k-points, 2 steps) to 90 s (36 k-points, cell with vacuum, 5 steps) on 4 vCPUs (Intel Xeon), summing to 3.6 min.", "r²SCAN+rVV10 single point with band energies, 7 runs (8 atoms, cell with vacuum): from 38 s (27 k-points, bands at 21 k-points) to 53 s (27 k-points, bands at 51 k-points) on 4 vCPUs (Intel Xeon), summing to 5.2 min.", "r²SCAN+rVV10 single point with band energies (8 atoms, 36 k-points, bands at 51 k-points, cell with vacuum): 20 s on 16 vCPUs (Intel Xeon).", "HSE06 single point with band energies, 2 runs (8 atoms): 15 s (27 k-points, bands at 3 k-points, cell with vacuum) and 19 s (54 k-points, bands at 2 k-points) on 16 vCPUs (AMD EPYC).", "r²SCAN+rVV10+SOC single point with band energies, 2 runs (8 atoms, 25 k-points, cell with vacuum): 53 s (bands at 13 k-points) and 3.9 min (with a search for the band edges over many further k-points) on 16 vCPUs (Intel Xeon).", "Together these used 2.4 vCPU-hours."]}}